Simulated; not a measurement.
{"formula": "Ti8MnSn2", "space_group": "Immm", "property": "orbital make-up of the electronic states", "method": {"name": "r²SCAN, with Löwdin's projections of the states", "program": "our DFT code", "known_error": "In our tests on 61 crystals, our DFT code and VASP agreed within 0.05 eV on a centre and 1 point on a share nine times in ten, but another choice of orbitals often changes a share by 10 to 60% of itself, and typically moves a centre by 0.1 eV, or by 0.3 for an early metal's d and 0.7 for a metal's p."}, "notes": ["Our DFT code projects the states on free atoms' orbitals, made orthogonal by Löwdin's method, and our own script averages over energy, so counts and shares are approximate.", "A shell's centre is the mean energy of the middle 80% of its filled states, over all its element's atoms, and its marks are the means around their 10% and 90% points. Its count includes its share of the bonds, so a formally empty shell has one too.", "Energies are from the Fermi level, and states are counted down to −12 eV, or −17 for Ti 3d, Sn 5s and Sn 5p. A shell may have gaps between its marks, so its centre is a mean and needn't be a level. Weight in a distant band can pull a mark far out, and the centre too.", "Densities of states are of both spins, and are converged to about 5%, except beside narrow peaks and in dips. Those at the Fermi level are averaged over about 0.1 eV, so beside a steep edge they take in its tail.", "The rest of the states lies in shells that aren't named, such as most elements' outer s, or in no orbital, as between the atoms. Most metals' empty p shells aren't projected on, so their neighbours' counts and shares take in part of that weight.", "These states are calculated without spin–orbit coupling, which would split Sn 5p.", "The remaining notes are on the crystal's structure and ground state.", "r²SCAN can give a metal moments that are too large, or that the real one lacks, and can choose the wrong order."], "structure": {"cell": {"a": 4.688, "b": 6.147, "c": 13.325}, "sites": [["Ti", "4g", 0, 0.2558, 0], ["Ti", "4i", 0, 0, 0.172], ["Ti", "8l", 0, 0.2388, 0.3755], ["Mn", "2b", 0, 0.5, 0.5], ["Sn", "4j", 0.5, 0, 0.311]], "relaxed_in": "r²SCAN", "starting_structure": "a calculated one from the Alexandria database"}, "values": {"filled_shells": {"Ti 3d": {"electrons_per_atom": 3.0, "centre_eV": -1.54, "lower_mark_eV": -3.3, "upper_mark_eV": -0.4}, "Mn 3d": {"electrons_per_atom": 6.0, "centre_eV": -2.05, "lower_mark_eV": -2.8, "upper_mark_eV": -1.1}, "Sn 5s": {"electrons_per_atom": 1.4, "centre_eV": -8.4, "lower_mark_eV": -9.3, "upper_mark_eV": -5.6}, "Sn 5p": {"electrons_per_atom": 3.4, "centre_eV": -3.2, "lower_mark_eV": -4.8, "upper_mark_eV": -1.5}}, "states_at_the_fermi_level_per_eV_per_atom": 0.59, "mean_states_per_eV_per_atom_in_ranges_from_the_fermi_level": {"−1.5 to 0 eV": 0.94, "−0.3 to 0 eV": 0.63, "0 to 0.3 eV": 0.77, "0 to 1.5 eV": 1.12}, "shares_at_the_fermi_level_percent": {"Ti 3d": 82, "Mn 3d": 6, "Sn 5p": 3, "the rest": 9}, "states_at_the_fermi_level_per_eV_per_atom_of_its_element": {"Ti 3d": 0.67, "Mn 3d": 0.37, "Sn 5s": 0.006, "Sn 5p": 0.11}}, "ground_state": {"method": "r²SCAN", "program": "our DFT code", "energy_above_hull_meV_per_atom": 48, "magnetic_order": "antiferromagnetic"}, "notes_on_the_results": {"notes": ["Within 1.5 eV of the Fermi level the density of states, per eV and atom and averaged over about 0.1 eV, is highest (1.57) at the upper end of that range. Within 1.5 eV of the Fermi level it is lowest (0.57) at −0.05 eV."]}, "run_times": {"this_property": ["Our DFT code, r²SCAN single point with density of states (22 atoms, 144 k-points, 770-point k-mesh for the density of states, spin-polarised): 3.6 min on 16 vCPUs (AMD EPYC)."]}}